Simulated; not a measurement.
{"formula": "C13H14N4O5", "space_group": "P-1", "property": "electric field gradients and quadrupole couplings", "method": {"name": "r²SCAN+rVV10", "program": "dft", "known_error": "In our tests on 74 crystals, 83 quadrupole couplings of various elements lay typically 10% from the measured ones, and within 25% four times in five, though small ones can be far off."}, "notes": ["The gradients are for atoms at rest. Vzz is the tensor's principal value of largest size. A coupling is the size of eQVzz/h, for the isotope's tabulated quadrupole moment Q (Stone, IAEA, INDC(NDS)-0833, 2021). A site's number counts its element's sites in the structure's order.", "Our tests had no ²H, and no ¹⁴N in a molecule. Where water or a CH₃, NH₃ or NH₄ group turns, a measured coupling is an average, and can be far smaller.", "The remaining notes are on the crystal's structure and ground state.", "In a crystal of molecules, the gap in r²SCAN+rVV10 was typically 35 to 45% narrower than by G₀W₀ in our tests."], "caution": "Some of these results are doubtful; see the notes after them.", "structure": {"cell": {"a": 7.538, "b": 8.137, "c": 10.721, "alpha": 96.91, "beta": 91.55, "gamma": 102.66}, "sites": [["C", "2i", 0.0092, 0.3362, 0.2855], ["C", "2i", 0.0636, 0.9234, 0.8451], ["C", "2i", 0.0791, 0.588, 0.7962], ["C", "2i", 0.1555, 0.8578, 0.9313], ["C", "2i", 0.1615, 0.6832, 0.9111], ["C", "2i", 0.2269, 0.8971, 0.4466], ["C", "2i", 0.2612, 0.4378, 0.97], ["C", "2i", 0.2697, 0.7319, 0.4395], ["C", "2i", 0.2897, 0.0058, 0.5642], ["C", "2i", 0.3416, 0.7184, 0.1069], ["C", "2i", 0.3634, 0.6811, 0.5324], ["C", "2i", 0.3875, 0.9548, 0.6578], ["C", "2i", 0.4257, 0.7953, 0.6425], ["H", "2i", 0.0551, 0.0551, 0.8544], ["H", "2i", 0.0718, 0.4009, 0.375], ["H", "2i", 0.0843, 0.1131, 0.3224], ["H", "2i", 0.0898, 0.4582, 0.7691], ["H", "2i", 0.1292, 0.3537, 0.9403], ["H", "2i", 0.2242, 0.9412, 0.0126], ["H", "2i", 0.2238, 0.6481, 0.3531], ["H", "2i", 0.2552, 0.7902, 0.1599], ["H", "2i", 0.3122, 0.3987, 0.055], ["H", "2i", 0.3532, 0.425, 0.8944], ["H", "2i", 0.3882, 0.6372, 0.1678], ["H", "2i", 0.3888, 0.5545, 0.5237], ["H", "2i", 0.4343, 0.0406, 0.7428], ["H", "2i", 0.4597, 0.8084, 0.0785], ["O", "2i", 0.1404, 0.9338, 0.3563], ["O", "2i", 0.2013, 0.239, 0.503], ["O", "2i", 0.2723, 0.2416, 0.7001], ["O", "2i", 0.4232, 0.154, 0.1624], ["O", "2i", 0.4375, 0.3966, 0.2766], ["N", "2i", 0.0196, 0.1729, 0.2599], ["N", "2i", 0.2421, 0.6125, 0.997], ["N", "2i", 0.252, 0.1713, 0.5904], ["N", "2i", 0.4723, 0.2539, 0.2602]], "relaxed_in": "r²SCAN+rVV10", "starting_structure": "a measured one from the Crystallography Open Database"}, "values": {"sites": {"C1": {"Vzz_1e21_V_per_m2": -3.27, "asymmetry": 0.84}, "C2": {"Vzz_1e21_V_per_m2": -3.11, "asymmetry": 0.85}, "C3": {"Vzz_1e21_V_per_m2": 1.83, "asymmetry": 0.56}, "C4": {"Vzz_1e21_V_per_m2": 1.81, "asymmetry": 0.52}, "C5": {"Vzz_1e21_V_per_m2": 2.91, "asymmetry": 0.82}, "C6": {"Vzz_1e21_V_per_m2": 3.48, "asymmetry": 0.41}, "C7": {"Vzz_1e21_V_per_m2": 3.39, "asymmetry": 0.21}, "C8": {"Vzz_1e21_V_per_m2": 2.18, "asymmetry": 0.42}, "C9": {"Vzz_1e21_V_per_m2": 2.79, "asymmetry": 0.5}, "C10": {"Vzz_1e21_V_per_m2": 3.35, "asymmetry": 0.19}, "C11": {"Vzz_1e21_V_per_m2": 3.61, "asymmetry": 0.35}, "C12": {"Vzz_1e21_V_per_m2": 3.69, "asymmetry": 0.19}, "C13": {"Vzz_1e21_V_per_m2": 2.68, "asymmetry": 0.67}, "H1": {"Vzz_1e21_V_per_m2": 2.86, "asymmetry": 0.07, "isotope": "2H", "quadrupole_coupling_size_MHz": 0.197, "highest_NQR_line_MHz": 0.152}, "H2": {"Vzz_1e21_V_per_m2": 2.82, "asymmetry": 0.07, "isotope": "2H", "quadrupole_coupling_size_MHz": 0.195, "highest_NQR_line_MHz": 0.15}, "H3": {"Vzz_1e21_V_per_m2": 2.3, "asymmetry": 0.13, "isotope": "2H", "quadrupole_coupling_size_MHz": 0.159, "highest_NQR_line_MHz": 0.125}, "H4": {"Vzz_1e21_V_per_m2": 2.8, "asymmetry": 0.1, "isotope": "2H", "quadrupole_coupling_size_MHz": 0.194, "highest_NQR_line_MHz": 0.15}, "H5": {"Vzz_1e21_V_per_m2": 2.76, "asymmetry": 0.07, "isotope": "2H", "quadrupole_coupling_size_MHz": 0.191, "highest_NQR_line_MHz": 0.147}, "H6": {"Vzz_1e21_V_per_m2": 2.84, "asymmetry": 0.09, "isotope": "2H", "quadrupole_coupling_size_MHz": 0.196, "highest_NQR_line_MHz": 0.151}, "H7": {"Vzz_1e21_V_per_m2": 2.93, "asymmetry": 0.06, "isotope": "2H", "quadrupole_coupling_size_MHz": 0.203, "highest_NQR_line_MHz": 0.155}, "H8": {"Vzz_1e21_V_per_m2": 2.62, "asymmetry": 0.07, "isotope": "2H", "quadrupole_coupling_size_MHz": 0.181, "highest_NQR_line_MHz": 0.139}, "H9": {"Vzz_1e21_V_per_m2": 2.67, "asymmetry": 0.08, "isotope": "2H", "quadrupole_coupling_size_MHz": 0.185, "highest_NQR_line_MHz": 0.142}, "H10": {"Vzz_1e21_V_per_m2": 2.7, "asymmetry": 0.07, "isotope": "2H", "quadrupole_coupling_size_MHz": 0.187, "highest_NQR_line_MHz": 0.143}, "H11": {"Vzz_1e21_V_per_m2": 2.72, "asymmetry": 0.07, "isotope": "2H", "quadrupole_coupling_size_MHz": 0.188, "highest_NQR_line_MHz": 0.145}, "H12": {"Vzz_1e21_V_per_m2": 2.85, "asymmetry": 0.03, "isotope": "2H", "quadrupole_coupling_size_MHz": 0.197, "highest_NQR_line_MHz": 0.149}, "H13": {"Vzz_1e21_V_per_m2": 2.91, "asymmetry": 0.02, "isotope": "2H", "quadrupole_coupling_size_MHz": 0.201, "highest_NQR_line_MHz": 0.152}, "H14": {"Vzz_1e21_V_per_m2": 2.66, "asymmetry": 0.08, "isotope": "2H", "quadrupole_coupling_size_MHz": 0.184, "highest_NQR_line_MHz": 0.141}, "O1": {"Vzz_1e21_V_per_m2": -15.0, "asymmetry": 0.41, "isotope": "17O", "quadrupole_coupling_size_MHz": 9.32, "highest_NQR_line_MHz": 2.71}, "O2": {"Vzz_1e21_V_per_m2": -22.0, "asymmetry": 0.75, "isotope": "17O", "quadrupole_coupling_size_MHz": 13.6, "highest_NQR_line_MHz": 3.75}, "O3": {"Vzz_1e21_V_per_m2": -21.3, "asymmetry": 0.8, "isotope": "17O", "quadrupole_coupling_size_MHz": 13.2, "highest_NQR_line_MHz": 3.61}, "O4": {"Vzz_1e21_V_per_m2": -21.2, "asymmetry": 0.86, "isotope": "17O", "quadrupole_coupling_size_MHz": 13.1, "highest_NQR_line_MHz": 3.55}, "O5": {"Vzz_1e21_V_per_m2": -21.5, "asymmetry": 0.8, "isotope": "17O", "quadrupole_coupling_size_MHz": 13.3, "highest_NQR_line_MHz": 3.65}, "N1": {"Vzz_1e21_V_per_m2": 3.08, "asymmetry": 0.48, "Vzz_axis": "at 88° to the line to its nearest atom, an H", "isotope": "14N", "quadrupole_coupling_size_MHz": 1.52, "highest_NQR_line_MHz": 1.33}, "N2": {"Vzz_1e21_V_per_m2": -8.77, "asymmetry": 0.02, "Vzz_axis": "at 86° to its shortest bond (to C)", "isotope": "14N", "quadrupole_coupling_size_MHz": 4.33, "highest_NQR_line_MHz": 3.27}, "N3": {"Vzz_1e21_V_per_m2": -2.15, "asymmetry": 0.45, "Vzz_axis": "at 61° to its shortest bond (to O)", "isotope": "14N", "quadrupole_coupling_size_MHz": 1.06, "highest_NQR_line_MHz": 0.916}, "N4": {"Vzz_1e21_V_per_m2": -2.2, "asymmetry": 0.53, "Vzz_axis": "at 61° to its shortest bond (to O)", "isotope": "14N", "quadrupole_coupling_size_MHz": 1.09, "highest_NQR_line_MHz": 0.962}}}, "ground_state": {"method": "r²SCAN+rVV10", "program": "dft", "energy_above_hull_meV_per_atom": 383, "magnetic_order": "none"}, "notes_on_the_results": {"notes": ["By Löwdin's projections, N1's p orbital along the axis of Vzz holds 1.18 electrons, and the two across it 1.39 each on average; N2's p orbital along the axis of Vzz holds 1.56 electrons, and the two across it 1.17 each on average; N4's p orbital along the axis of Vzz holds 1.13 electrons, and the two across it 1.07 each on average. These counts move charge from anions to cations, so they compare only between sites with like neighbours, and to about 0.03 electron. In our tests such counts followed large changes of a gradient, but not always those of about 10%.", "Where the asymmetry is near 1, Vzz's sign and axis say little."]}, "run_times": {"this_property": ["r²SCAN+rVV10 single point with electric field gradients (72 atoms, 64 k-points): 38 s on 16 vCPUs (AMD EPYC).", "r²SCAN+rVV10 single point (72 atoms, 64 k-points): 51 s on 16 vCPUs (AMD EPYC).", "Together these used 24 vCPU-minutes."]}}